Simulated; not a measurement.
{"formula": "YCoF7", "space_group": "P2_1/c", "property": "magnetic ground state among collinear orders", "method": {"name": "r²SCAN+U (U = 2.3 eV on Co)", "program": "dft", "known_error": "On oxides and halides with a U in our tests, it told rightly whether a magnet has a net moment or is an antiferromagnet in 158 of 184, missed measured ordered moments by 0.3 μB on average, and gave an order to 10 of 11 that really have none. Its competing phases and elements may have used any of our builds. Put on one zero, their energies agreed within 0.13 meV per atom in nine of ten, but about one magnetic run in fifty ended in another state."}, "notes": ["The moments are spins alone, and a site's is that within a sphere whose radius is about 0.4 of its atom's shortest bond.", "In our tests on five chlorides and bromides, the gap in r²SCAN with a U was up to 1.5 eV too narrow. We have tested no fluoride, whose gap may be several eV too narrow."], "caution": "Some of these results are doubtful; see the notes after them.", "values": {"magnetic_order": "antiferromagnetic", "kind_of_order_is_decided_in_this_method": false, "net_moment_μB_per_formula_unit": 0.0, "site_moments_μB": {"Co": [0.87, -0.87]}, "list_of_orders": [{"order": "the ground state's order (spins opposed in all of the Co–Co pairs at 5.01 Å, all at 5.09 Å, all at 5.11 Å, all at 5.19 Å and none at 5.23 Å)", "energy_meV_per_magnetic_atom": -0.7}, {"order": "spins opposed in all of the Co–Co pairs at 5.01 Å, all at 5.09 Å, all at 5.11 Å, all at 5.19 Å and half at 5.23 Å", "energy_meV_per_magnetic_atom": -0.7}, {"order": "spins opposed in all of the Co–Co pairs at 5.01 Å, none at 5.09 Å, none at 5.11 Å, all at 5.19 Å and 3/4 at 5.23 Å", "energy_meV_per_magnetic_atom": -0.6}, {"order": "spins opposed in all of the Co–Co pairs at 5.01 Å, none at 5.09 Å, all at 5.11 Å, none at 5.19 Å and half at 5.23 Å", "energy_meV_per_magnetic_atom": -0.5}, {"order": "parallel spins", "energy_meV_per_magnetic_atom": 0}]}, "structure": {"cell": {"a": 8.579, "b": 5.24, "c": 11.527, "beta": 117.95}, "sites": [["Y", "4e", 0.1903, 0.2364, 0.2641], ["Co", "4e", 0.2743, 0.7407, 0.0429], ["F", "4e", 0.0347, 0.6096, 0.7249], ["F", "4e", 0.041, 0.7402, 0.955], ["F", "4e", 0.2612, 0.5615, 0.1709], ["F", "4e", 0.2718, 0.0262, 0.1263], ["F", "4e", 0.2818, 0.0492, 0.4634], ["F", "4e", 0.2941, 0.5782, 0.4199], ["F", "4e", 0.4914, 0.2263, 0.3633]], "relaxed_in": "r²SCAN+U (U = 2.3 eV on Co)", "starting_structure": "a guess, made by putting other elements into another crystal's structure, and relaxing or resizing it with learned potentials"}, "ground_state": {"method": "r²SCAN+U", "program": "dft", "energy_above_hull_meV_per_atom": 0}, "notes_on_the_results": {"notes": ["By their coarse meshes of k-points, the list's energies can be several meV off.", "The lowest orders that were compared lie within 1 meV per magnetic atom of each other, so in this method the crystal would order only below about 10 K, if at all, unless other pairs of spins couple more strongly.", "The magnetic order is undecided, since the lowest states are too close to rank with confidence. One of them has a net moment of 0.5 μB per formula unit, and the values are for another. Spins are opposed in all of the Co–Co pairs at 5.01 Å and in all at 5.09 Å. The spins form alternating (1 0 −1) layers, 4.1 Å apart.", "This is the lowest state found from 19 collinear starts. The list's distances and energies, per Co, are from rougher runs with fewer k-points, on the structure relaxed from parallel spins. With the full k-points, and relaxed only where that promised a gain, this state lies 0.7 meV per Co below parallel spins. Relaxing this order promised next to no gain, so its structure is the one to which the parallel start relaxed. The gap depends on the order: in r²SCAN+U and on the same k-points, another state, with a net moment of 0.5 μB per formula unit, has a gap that is 0.10 eV narrower. In the rougher runs, an opposed order at −0.7 meV per Co has a gap in r²SCAN+U that is 0.17 eV wider than parallel spins'. The list leaves out further states, from −0.5 up.", "The electrons with a U may settle in several states, and this is the lowest that a search found in this cell. With parallel spins, the high-spin state, with moments of up to 3.4 μB, lies 18 meV per atom higher."]}}